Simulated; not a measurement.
{"formula": "Ca8ZnGa2", "space_group": "C2/m", "property": "plasma frequency and Fermi velocity", "method": {"name": "r²SCAN", "program": "The DFT code and BoltzTraP2 26.3.1", "known_error": "In our tests on 28 metals, its plasma frequencies missed the measured ones by 13% in the median and were mostly too high, most of all in the magnets Fe and FeSn, at 1.7 and 2.6 times the measured."}, "notes": ["BoltzTraP2 interpolated the bands from 468 irreducible k-points. The sums over the Fermi surface are at 300 K, without spin–orbit coupling. The plasma frequency is Drude's, unscreened. All electrons are taken to have one mean free path λ, which isn't calculated. Correlations that make electrons heavier are left out."], "values": {"plasma_frequency_eV": 1.83, "rms_fermi_velocity_1e5_m_per_s": 3.46, "resistivity_times_mean_free_path_1e-16_ohm_m2": 53.6, "lowest_plasma_frequency_eV": 1.26, "highest_plasma_frequency_eV": 2.11, "resistivity_times_mean_free_path_along_best_axis_1e-16_ohm_m2": 42.5, "resistivity_times_mean_free_path_along_worst_axis_1e-16_ohm_m2": 94.4}, "structure": {"cell": {"a": 18.751, "b": 5.241, "c": 7.377, "beta": 109.3}, "sites": [["Ca", "4i", 0.0977, 0, 0.4504], ["Ca", "4i", 0.1687, 0, 0.9599], ["Ca", "4i", 0.297, 0, 0.6907], ["Ca", "4i", 0.4687, 0, 0.2101], ["Zn", "2a", 0, 0, 0], ["Ga", "4i", 0.3182, 0, 0.2985]], "relaxed_in": "r²SCAN", "starting_structure": "a calculated one from the Alexandria database"}, "ground_state": {"method": "r²SCAN", "program": "dft", "energy_above_hull_meV_per_atom": 9, "magnetic_order": "none"}, "notes_on_the_results": {"notes": ["The plasma frequency is 2.11 eV along b, 2.00 at 9° from c and 1.26 at 9° from the normal to the bc plane, with a root mean square of 1.83. On their own k-mesh, these sums have 0.33 states per eV and atom at the Fermi level.", "The resistivity times λ is 42.5 × 10⁻¹⁶ Ω m² along b, 45.9 at 9° from c and 94.4 at 9° from the normal to the bc plane, with a harmonic mean of 53.6."]}, "run_times": {"this_property": ["r²SCAN single point with band energies, 5 runs (11 atoms, 144 k-points): from 13 s (bands at 70 k-points) to 25 s (bands at 320 k-points) on 16 vCPUs (AMD EPYC), summing to 99 s.", "BoltzTraP2, band interpolation and Boltzmann transport, 3 runs (11 atoms): from 3 s (6 bands, 70 irreducible k-points) to 3 s (7 bands, 468 irreducible k-points) on 4 vCPUs (AMD EPYC), summing to 9 s.", "Together these used 27 vCPU-minutes."]}}